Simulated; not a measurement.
{"formula": "MnAl6", "space_group": "Cmcm", "property": "dilute substitutional solute", "of": {"solute": "Cu"}, "method": {"name": "r²SCAN supercell, relaxed in a fixed cell and corrected for its strain", "program": "dft", "known_error": "In pure non-magnetic metals, plain r²SCAN missed 22 measured heats of solution by 0.13 eV on average and up to 0.5, 32 changes of volume by 0.6 Å³ and up to 3.8, with transition metals' the worst, and 18 bindings with a vacancy by 0.07 eV and up to 0.2, and all three heats at saturation were 0.3 to 0.7 eV too high; no compound was checked; no magnet was checked in this functional."}, "notes": ["One atom of Cu took the place of one of Al or Mn in an antiferromagnetic supercell of 56 atoms that repeats every 9.9 Å, and the atoms were relaxed in the fixed cell. Each of four unlike sites was calculated.", "An element's sites are numbered in the order in which the structure lists them.", "The remaining notes are on the crystal's structure and ground state.", "r²SCAN can give a metal moments that are too large, or that the real one lacks, and can choose the wrong order."], "values": {"replaces": "Al", "site": ["Al", "8f", 0, 0.3582, 0.1001], "heat_of_solution_from_its_element_eV": -0.14, "chemical_potential_of_the_replaced_atom_for_that_heat_from_its_element_eV": 0.0, "heat_of_solution_at_saturation_eV": 0.49, "change_of_volume_Å3_per_solute_atom": -1.8}, "structure": {"cell": {"a": 7.502, "b": 6.427, "c": 8.816}, "sites": [["Mn", "4c", 0, 0.0382, 0.25], ["Al", "8e", 0.1748, 0, 0], ["Al", "8f", 0, 0.3582, 0.1001], ["Al", "8g", 0.1834, 0.711, 0.25]], "relaxed_in": "r²SCAN", "starting_structure": "a calculated one from the Materials Project"}, "ground_state": {"method": "r²SCAN", "program": "dft", "energy_above_hull_meV_per_atom": 16, "magnetic_order": "antiferromagnetic"}, "notes_on_the_results": {"notes": ["Its heat of solution on Al2 is −0.14 eV, counted from fcc Cu (space group Fm-3m), so dissolving it gives off heat. That is for the growth of the host that favours the solute most, with a chemical potential, counted from the element at 0 K, of 0.00 eV for Al, in equilibrium with elemental Al. The heat would be −0.07 eV on Mn, 0.14 eV on Al1 and 0.68 eV on Al3, in the growth that favours each. At saturation the heat on Al2 is 0.49 eV, with chemical potentials, counted from the elements at 0 K, of −0.63 eV for Cu and 0.00 eV for Al, in equilibrium with elemental Al and solid CuAl₂ from the Materials Project. The higher the heat at saturation, the less dissolves.", "With the Cu on Al2, relaxing moves the nearest atoms: 1 Mn by 0.03 Å outwards; 8 Al by 0.05 to 0.16 Å inwards. The Cu ends 0.19 Å off the site, and as nearest neighbours has 10 Al at 2.41 to 2.85 Å and 1 Mn at 2.58 Å. By the cell's stress and the host's bulk modulus, each atom of Cu would shrink the crystal by 1.8 Å³, or 12% of a mean atom's volume. The Cu itself has next to no moment. The cell has a net moment of 0.34 μB.", "On Mn the Cu would change the volume by −0.8 Å³, and has 10 Al at 2.51 to 2.71 Å. On Al1 it would change the volume by −1.5 Å³, and has 9 Al at 2.58 to 2.81 Å and 2 Mn at 2.70 Å. On Al3 it would change the volume by +0.4 Å³, and has 2 Mn at 2.59 to 2.68 Å and 9 Al at 2.70 to 2.93 Å.", "No site between the atoms was calculated. Each cell was relaxed again after the Cu had been pushed 0.3 Å off its place, so that no symmetry could hold it. That gained no more than 0.02 eV. A lower form may still have been missed. Zero-point motion and the entropy of vibrations are left out."]}, "run_times": {"this_property": ["Choice of a supercell: 2 s on 16 vCPUs (Intel Xeon).", "r²SCAN single point (14 atoms, 768 k-points, spin-polarised): 29 s on 16 vCPUs (AMD EPYC).", "r²SCAN single point, 14 runs (spin-polarised): from 30 s (14 atoms, 768 k-points) to 5.2 min (56 atoms, 192 k-points) on 16 vCPUs (AMD EPYC), summing to 23 min.", "r²SCAN relaxation in a fixed cell, 12 runs (56 atoms, 3×3×3 k-mesh, spin-polarised): from 43 s to 97 s (both of those: 5 steps) on 16 vCPUs (AMD EPYC), summing to 14 min.", "Together these used 9.8 vCPU-hours.", "Its runs, timed or not, include those on the perfect crystal, but not any shared ones behind its elements' energies and its competing phases."]}}